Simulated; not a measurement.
{"formula": "Mn2ZrF8", "space_group": "I-4", "property": "piezoelectric response", "method": {"name": "r²SCAN+U (U = 1.7 eV on Mn), from the Berry phases and stresses of strained cells, the Born charges and the vibrations at Γ, at 0 K, with those charges from Berry phases, and with the electronic permittivity in HSE06, in its magnetic order", "program": "dft", "known_error": "In our tests of r²SCAN on three crystals like wurtzite, d₃₃ was 2 to 20% from the measured one, and a soft crystal's coefficients, or those whose electrons' and atoms' parts largely cancel, can be much further off; none of those tests was on a magnet."}, "notes": ["Perturbation theory here doesn't take r²SCAN with spin, so the electronic permittivity, on which k² and g rest in part, is HSE06's. In our tests HSE06's electronic permittivity was 5% below the measured one in MnO, and 7 to 25% below PBEsol+U's in four oxides.", "The coefficients are the independent ones of one domain, in Voigt's notation, with x along a and y in the plane of a and b. e is for a held strain, and d for a free crystal. Both change sign in the inverted crystal.", "The remaining notes are on the crystal's structure and ground state.", "In our tests on five chlorides and bromides, the gap in r²SCAN with a U was up to 1.5 eV too narrow. We have tested no fluoride, whose gap may be several eV too narrow.", "r²SCAN+U can choose the wrong magnetic order, or give one to a crystal that really has none."], "caution": "Some of these results are doubtful; see the notes after them.", "values": {"largest_longitudinal_e_C_per_m2": 0.24, "largest_longitudinal_d_pC_per_N": 1.9, "largest_shear_d_pC_per_N": 14.5, "size_of_hydrostatic_d_pC_per_N": 0.0, "largest_longitudinal_g_mV_m_per_N": 17.0, "largest_thickness_coupling_k2_percent": 0.4, "largest_shear_thickness_coupling_k2_percent": 2.7, "largest_clamped_film_e31f_C_per_m2": 0.8, "largest_harvesting_figure_GPa": 7.2, "e_C_per_m2": {"e14": -0.09, "e15": 0.05, "e31": 0.0, "e36": 0.8}, "d_pC_per_N": {"d14": -2.4, "d15": 1.4, "d31": 0.0, "d36": 14.5}, "elastic_constants_GPa": {"C11": 99.7, "C12": 53.7, "C13": 50.6, "C33": 148, "C44": 36.5, "C66": 55.3, "C16": -0.2}}, "structure": {"cell": {"a": 4.996, "c": 10.87}, "sites": [["Mn", "4e", 0, 0, 0.3229], ["Zr", "2a", 0, 0, 0], ["F", "8g", 0.182, 0.189, 0.1682], ["F", "8g", 0.2241, 0.7627, 0.5612]], "relaxed_in": "r²SCAN+U (U = 1.7 eV on Mn)", "starting_structure": "a calculated one from the Open Quantum Materials Database"}, "ground_state": {"method": "r²SCAN+U", "program": "dft", "energy_above_hull_meV_per_atom": 0, "magnetic_order": "antiferromagnetic"}, "notes_on_the_results": {"notes": ["The longitudinal e is largest in size along (x, y, z) = (0.62, 0.53, 0.58), at +0.24 C/m². Of that, +0.03 comes from the electrons with the atoms held, and +0.21 from the atoms' shifts, to which the vibration at 177 cm⁻¹ (70% F and 23% Mn, by kinetic energy) gives +0.47.", "A plate's most nearly longitudinal thickness vibration has a coupling k² of up to 0.4%, with the plate's normal along (x, y, z) = (0.64, 0.52, 0.57). Along it, the static permittivity with the cell held is 12.4, and the stiffness against stretching is 129 GPa. A shear thickness vibration's k² is up to 2.7%, with the normal along (x, y, z) = (0.04, 0.65, 0.76). Its motion is along (x, y, z) = (0.99, 0.06, −0.09), with an e of 0.35 C/m² in size and a stiffness at zero field of 44.4 GPa. The static permittivity along that normal is 11.5.", "In a film that its substrate holds in the plane, the transverse coefficient e₃₁,f, which is the charge on its faces for a stretch in the plane, is up to 0.80 C/m² in size, with the film's normal along c. With that normal, e₃₁,f is −0.80 C/m² for a stretch along (x, y, z) = (0.71, −0.71, 0.00), against +0.80 for one across that. Of the −0.80, −0.05 comes from the electrons with the atoms held, and −0.75 from the atoms' shifts, to which the vibration at 177 cm⁻¹ (70% F and 23% Mn, by kinetic energy) gives −1.23. The harvesting figure e₃₁,f²/ε is up to 7.2 GPa, with the normal along c, where the film's relative permittivity is 10.1.", "In size, the largest longitudinal d is 1.9 pC/N, along (x, y, z) = (0.65, 0.49, 0.58). The largest voltage coefficient g of a plate with electrodes on its faces, which is d over the free crystal's permittivity, both along its normal, is 17.0 mV m/N, along (x, y, z) = (0.64, 0.48, 0.60). The largest shear coefficient of any cut is 14.5 pC/N in size, with the field along c, and the shear in the plane normal to the field. The crystal isn't polar, so an equal pressure on all sides gives no polarisation.", "The lowest vibration at Γ, at 15 cm⁻¹, is too near zero to tell whether the crystal would distort.", "For comparison, the crystal was relaxed again and calculated wholly in PBEsol, with a U of 3.9 eV on Mn. Its volume there is 0.2% larger, and its space group is I-42m. Its gap on the k-mesh is then 4.92 eV. That gives a largest longitudinal e of 0.26 C/m² and d of 2.2 pC/N. That relaxation, and any run in PBEsol with phonons or Berry phases, count in this record's times, but not in its values.", "The remaining notes are on the crystal's structure and ground state.", "The crystal's structure is within 0.1 Å of space group I-42m."]}, "run_times": {"this_property": ["r²SCAN+U finite-difference Γ-point phonons with their ground state (22 atoms, 75 k-points, spin-polarised): 4.2 min on 16 vCPUs (Intel Xeon).", "r²SCAN+U single point with Berry-phase polarisation, 2 runs (22 atoms, 75 k-points, spin-polarised): 16 s each on 4 vCPUs (AMD EPYC).", "r²SCAN+U single point with Berry-phase polarisation, 21 runs (22 atoms, 75 k-points, spin-polarised): 15 to 53 s each on 16 vCPUs, summing to 12 min.", "HSE06 single point (22 atoms, 8 k-points, spin-polarised): 14 s on 16 vCPUs (Intel Xeon).", "HSE06 DFPT permittivity and Born charges with their ground state (22 atoms, 8 k-points, further k-points of its own for the field's response, spin-polarised): 5.3 min on 16 vCPUs (Intel Xeon).", "PBEsol+U single point (22 atoms, 75 k-points, spin-polarised): 16 s on 4 vCPUs (AMD EPYC).", "PBEsol+U relaxation, 2 runs (22 atoms, spin-polarised): 14 s (144 k-points, 2 steps) and 15 s (75 k-points, 7 steps) on 16 vCPUs (AMD EPYC).", "PBEsol+U single point with band energies, 2 runs (22 atoms, 144 k-points, spin-polarised): 13 s (bands at 12 k-points) and 21 s (bands at 50 k-points) on 16 vCPUs (AMD EPYC).", "PBEsol+U DFPT Γ-point phonons, permittivity and Born charges with their ground state (22 atoms, 75 k-points, further k-points of its own for the field's response, spin-polarised): 2.6 min on 16 vCPUs (Intel Xeon).", "PBEsol+U single point with Berry-phase polarisation, 3 runs (22 atoms, 75 k-points, spin-polarised): 12 to 21 s each on 4 vCPUs (AMD EPYC), summing to 54 s.", "PBEsol+U single point with Berry-phase polarisation, 2 runs (22 atoms, 75 k-points, spin-polarised): 10 to 14 s each on 16 vCPUs.", "Together these used 7.0 vCPU-hours."]}}